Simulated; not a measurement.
{"formula": "Ca2CrSbO6", "space_group": "P2_1/c", "property": "electronic permittivity and Born charges", "method": {"name": "HSE06 perturbation theory, with the ions held, on the structure from r²SCAN+U (U = 1 eV on Cr), in its magnetic order", "program": "dft", "known_error": "In our tests of HSE06 on 15 magnetic insulators, beside four in which it gave no value or didn't finish, the electronic permittivity was typically 6% from the measured one, and no crystal's mean error was much over 10%, except in two compounds of Eu, whose values were 20 and 51% too high."}, "notes": ["The indices and the reflectance, at normal incidence, hold well below the gap and above the vibrations, and the polarisability is by Clausius and Mossotti's relation. A single permittivity is a mean over directions, and the single index and the reflectance follow from the mean electronic permittivity. The principal indices are listed lowest first, and the birefringence is their spread.", "Tensors have x along a and y in the plane of a and b, and a Born tensor is that of the atom at its site's listed position, with a row for each direction of the field. An element's sites are numbered in the structure's order.", "The structure's stability wasn't tested in HSE06.", "The values leave out spin–orbit coupling.", "The remaining notes are on the crystal's structure and ground state.", "In our tests on oxides, the gap in r²SCAN with a U missed measured ones by 0.5 eV on average, and was about as often too wide as too narrow.", "r²SCAN+U can choose the wrong magnetic order, or give one to a crystal that really has none."], "structure": {"cell": {"a": 5.404, "b": 5.518, "c": 9.386, "beta": 124.93}, "sites": [["Ca", "4e", 0.2376, 0.0485, 0.7493], ["Cr", "2a", 0, 0, 0], ["Sb", "2d", 0.5, 0, 0.5], ["O", "4e", 0.1593, 0.2044, 0.4542], ["O", "4e", 0.2506, 0.7074, 0.4528], ["O", "4e", 0.3403, 0.0266, 0.251]], "relaxed_in": "r²SCAN+U (U = 1 eV on Cr)", "starting_structure": "a calculated one from the Open Quantum Materials Database"}, "values": {"electronic_permittivity": 4.0, "refractive_index": 2.0, "principal_refractive_indices": [1.996, 2.001, 2.004], "birefringence": 0.008, "reflectance_below_the_gap": 0.111, "electronic_polarisability_Å3_per_formula_unit": 13.7, "electronic_permittivity_tensor": [[4.0, 0, 0.01], [0, 4.02, 0], [0.01, 0, 3.99]], "born_charges_e": [{"site": "Ca", "mean": 2.44, "tensor": [[2.47, 0.11, 0.01], [0.15, 2.43, -0.02], [-0.01, 0, 2.41]]}, {"site": "Cr", "mean": 3.53, "tensor": [[3.5, 0.27, -0.38], [-0.21, 3.57, 0.06], [0.33, 0.14, 3.52]]}, {"site": "Sb", "mean": 5.15, "tensor": [[5.12, 0.32, 0.5], [-0.28, 5.19, -0.04], [-0.38, -0.15, 5.13]]}, {"site": "O1", "mean": -2.26, "tensor": [[-2.43, 0.77, 0.04], [0.81, -2.63, -0.1], [0.06, -0.09, -1.71]]}, {"site": "O2", "mean": -2.26, "tensor": [[-2.53, -0.81, -0.02], [-0.8, -2.54, -0.05], [0.04, -0.03, -1.71]]}, {"site": "O3", "mean": -2.26, "tensor": [[-1.82, 0.05, -0.09], [0.13, -1.64, -0.03], [-0.06, -0.01, -3.31]]}]}, "ground_state": {"method": "r²SCAN+U", "program": "dft", "energy_above_hull_meV_per_atom": 0, "magnetic_order": "ferromagnetic"}, "notes_on_the_results": {"notes": ["The remaining notes are on the crystal's structure and ground state.", "The gap depends on the magnetic order: on the k-points of the final runs in r²SCAN+U, an order with opposed spins at +2.5 meV per Cr has a gap about 0.3 eV wider than the given order's."]}, "run_times": {"this_property": ["HSE06 single point (20 atoms, 24 k-points, spin-polarised): 36 s on 16 vCPUs (AMD EPYC).", "HSE06 DFPT permittivity and Born charges with their ground state (20 atoms, 24 k-points, spin-polarised): 15 min on 32 vCPUs (AMD EPYC).", "Together these used 8.0 vCPU-hours."]}}